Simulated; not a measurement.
{"formula": "TlZnSbSe3", "space_group": "P2_1/m", "property": "Mössbauer parameters", "of": {"nucleus": "121Sb"}, "method": {"name": "r²SCAN+rVV10", "program": "dft", "known_error": "In our tests its isomer shifts missed 16 measured ones by 0.5 mm/s on average, and its quadrupole couplings missed 83 measured ones of various elements, three of them Sb's, by 10% in the median."}, "notes": ["The parameters are for atoms at rest. Velocities are for the γ ray of 37.13 keV. The coupling is eQVzz, for the ground level's tabulated quadrupole moment Q of −543 mb (Stone, IAEA, INDC(NDS)-0833, 2021).", "The isomer shift is against InSb, from the density at the nucleus by a straight line that is fitted to the measured shifts of 16 sites. In our tests that line put InSb itself at +0.47 mm/s, and not at zero. How well it ranks similar crystals hasn't been tested.", "Spin–orbit coupling is left out, which can move the gradients at and beside Tl and Sb. In our tests it moved some heavy elements' by next to nothing, and Bi's in Bi₂Se₃ by over half.", "The remaining notes are on the crystal's structure and ground state.", "Without spin–orbit coupling, a narrow gap in r²SCAN+rVV10 of a compound of Sb, Te, Hg or Tl can be too wide as well as too narrow.", "With spin–orbit coupling a gap in r²SCAN+rVV10 is usually too narrow, so it needn't be nearer the real one than the gap without."], "values": {"sites": {"Sb": {"isomer_shift_mm_per_s": -7.34, "quadrupole_coupling_mm_per_s": 3.5, "Vzz_1e21_V_per_m2": -7.99, "asymmetry": 0.09, "Vzz_axis": "at 14° to its shortest bond (to Se)"}}}, "structure": {"cell": {"a": 8.933, "b": 4.094, "c": 9.462, "beta": 103.42}, "sites": [["Tl", "2e", 0.1882, 0.25, 0.2309], ["Zn", "2e", 0.0845, 0.25, 0.6055], ["Sb", "2e", 0.6659, 0.25, 0.1295], ["Se", "2e", 0.1157, 0.25, 0.8719], ["Se", "2e", 0.5641, 0.25, 0.8444], ["Se", "2e", 0.8024, 0.25, 0.4791]], "relaxed_in": "r²SCAN+rVV10", "starting_structure": "a calculated one from the Alexandria database"}, "ground_state": {"method": "r²SCAN+rVV10", "program": "dft", "energy_above_hull_meV_per_atom": 49, "magnetic_order": "none"}, "notes_on_the_results": {"notes": ["By Löwdin's projections, Sb's valence shell holds 1.93 s and 2.44 p electrons, of which the p orbital along the axis of Vzz holds 0.83 electrons, and the two across it 0.80 each on average. These counts move charge from anions to cations, so they compare only between sites with like neighbours, and to about 0.03 electron. In our tests an imbalance of under 0.2 electron followed the gradient poorly. In a few test crystals an s electron was worth about −19 mm/s of shift, and a p electron +1."]}, "run_times": {"this_property": ["r²SCAN+rVV10 single point with electric field gradients (12 atoms, 120 k-points): 19 s on 16 vCPUs (Intel Xeon).", "r²SCAN+rVV10 single point (12 atoms, 120 k-points): 24 s on 16 vCPUs (Intel Xeon).", "Together these used 11 vCPU-minutes."]}}